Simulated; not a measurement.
{"step": "Si–H + H′₂ → Si–H′ + HH′", "site": "a dangling bond on Si, backed by two Si and one Ge (a model of the Pb1 centre)", "place": "1.0 Å into the Si₀.₇₅Ge₀.₂₅ from interface 1, strained Si₀.₇₅Ge₀.₂₅(001) under SiO₂", "stack": "SiO₂ on strained Si₀.₇₅Ge₀.₂₅(001)", "series": ["a molecule that takes the H off one passivated site (at H109, a dangling bond on Si, backed by two Si and one Ge (a model of the Pb1 centre)) in a stack of SiO₂ on strained Si₀.₇₅Ge₀.₂₅(001), by the molecule", "the step X–H + H′₂ → X–H′ + HH′ (X is the site's own atom), at the dangling bonds in a stack of SiO₂ on strained Si₀.₇₅Ge₀.₂₅(001)"], "model": "The clean cell has 208 atoms and is 10.9 × 10.9 Å in the plane. It repeats 18 Å of Si₀.₇₅Ge₀.₂₅ and 12 Å of amorphous SiO₂, with no vacuum. In the plane the Si₀.₇₅Ge₀.₂₅ has r²SCAN's lattice constant of Si (a = 5.444 Å). The alloy is ordered, but its atoms that bond to the film's anions are all Si, and so are those that bear H. Its band edges are those of a 16-atom cell of another order, which in r²SCAN lay within 0.06 eV (about 10% of the gap) of the mean of six random 64-atom ones. The film is one small, fully bonded network of about 2.2 g/cm³, which stands in for the glass. The channel's atoms with one, two and three bonds to O number 2, 5 and 2 at interface 1, and 2, 5 and 0 at interface 2. The cell has the bonds of a model of SiO₂ on Si(001). That is one of 48 networks that were annealed by switching bonds under a model of springs, with six H atoms on chosen sorts of site. The learned potential PET-MAD relaxed the lowest, and r²SCAN chose among eight for a low energy, a clean gap, a small field in the channel and a usual density. The cell was aged until 47 anneals and pushes with PET-MAD proposed nothing that r²SCAN put 0.01 eV lower. r²SCAN then relaxed its atoms and its period. A real interface has many local structures, and this is only one. The disorder of so small a cell leaves a built-in field of about 0.5 V/nm in the film, in HSE06, which shifts its levels with depth. The alloy's order has two planes of pure Si and two of half Ge in turn, which a trend with depth will follow. The three planes beside interface 2 have no Ge.", "method": "Plane-wave PAW DFT in our DFT code, with waves that fade out about a cutoff of 510 eV and end at 561, the one k-point (¼, ¼, ¼) and 0.01 eV of Gaussian smearing. A model of springs sketched routes for this step, with its possible partners and the sides from which they meet. PET-MAD and another learned potential followed those, and proposed 2 routes. The meta-GGA r²SCAN took a single point at each one's top, and relaxed the ends of each, with all atoms free in a fixed lattice. It ran a climbing-image nudged elastic band of five inner images on 2 of them, and the one with about the lowest top is given, with a preference for the named bonds and for low ends. The screened hybrid HSE06 then relaxed that route's ends and band again. The values in the double range-separated hybrid HISS are single points on HSE06's structures. The values in r²SCAN+rVV10 and the GGA RPBE are single points on r²SCAN's structures. The periodic images of each stage's fitted dipole are removed by this study's own model of layered dielectrics. Every functional's start, top and end were solved with a search for lower electronic states. This is one step at one site of one model, and another mechanism can be lower. The energies have no vibrations, tunnelling or temperature.", "known_errors": "Against 10 measured activation energies of H₂'s reaction with dangling bonds and of the H's loss, with zero-point terms, HSE06 was 0.35 eV off on average (16% of their size). That missed our marks, but beat predicting no change between like cases. The others' mean misses were: HISS 0.36 eV (17%), r²SCAN 0.39 eV (18%). At the Si and Ge of a channel, its barriers counted from H₂ in the gas were on average 0.33 eV too low (21%), and its energies to free an H atom 0.48 eV too high (18%). Some of the measured barriers count from H₂ dissolved in the oxide, which could move that first error by 0.1 eV (6%) either way. Those are all in Si, SiGe, SiC or SiO₂, and no other material's, passivant's or step's energy was checked. In 162 cases drawn at random, a wider search from another seed found a top over 0.1 eV lower in r²SCAN for 11, by up to 1.05 eV (65% of its barrier). In 124 cases, VASP's r²SCAN barrier on the same structures differed by 0.01 eV on average (0.9%).", "conventions": "The reaction energy is the end's less the start's. Each is this route's own local minimum, with the reactants or the products side by side, and their lowest form can lie well under it. Atoms keep their numbers in the clean stack, but for added ones and the site's own H, which follow those, and z runs across the layers. Each near atom is given in one periodic image, so a bond may cross the cell's edge. An IAO charge is an atom's charge in our DFT code's intrinsic atomic orbitals.", "bonds_in_HSE06": {"broken": ["Si102–H209", "H210–H211"], "formed": ["Si102–H210", "H209–H211"]}, "barrier_eV": {"HSE06": 2.59, "HISS": 2.81, "r²SCAN": 2.53, "r²SCAN+rVV10": 2.52, "RPBE": 2.43}, "reverse_barrier_eV": {"HSE06": 2.74, "HISS": 2.93, "r²SCAN": 2.68, "r²SCAN+rVV10": 2.66, "RPBE": 2.71}, "reaction_energy_eV": {"HSE06": -0.15, "HISS": -0.11, "r²SCAN": -0.15, "r²SCAN+rVV10": -0.14, "RPBE": -0.28}, "eV over the neutral passivated site alone and H₂ in the gas": {"start": {"HSE06": 0.17, "HISS": 0.12, "r²SCAN": 0.11, "r²SCAN+rVV10": 0.02, "RPBE": 0.43}, "top": {"HSE06": 2.77, "HISS": 2.93, "r²SCAN": 2.64, "r²SCAN+rVV10": 2.54, "RPBE": 2.86}, "end": {"HSE06": 0.02, "HISS": 0.01, "r²SCAN": -0.03, "r²SCAN+rVV10": -0.12, "RPBE": 0.15}}, "agreement_of_the_functionals": {"spread_of_the_barrier": "0.38 eV, or 15% of HSE06's barrier", "all_give_the_reaction_energy_one_sign": true}, "paths": {"HSE06": {"distance_along_it_angstrom": [0.0, 3.1, 5.09, 7.2, 9.56, 11.32, 13.17], "uncorrected_energy_eV": [0.0, 2.59, 0.54, 0.17, -0.1, -0.14, -0.15], "lengths_angstrom": {"Si102–H209": [1.47, 1.66, 3.03, 3.56, 4.95, 5.72, 6.71], "Si102–H210": [3.19, 1.7, 1.46, 1.46, 1.47, 1.47, 1.47], "H209–H211": [2.35, 1.07, 0.74, 0.74, 0.74, 0.74, 0.74], "H210–H211": [0.74, 1.04, 1.8, 2.29, 3.35, 4.49, 5.46]}}, "r²SCAN": {"distance_along_it_angstrom": [0.0, 3.11, 5.09, 7.22, 9.93, 11.71, 13.58], "uncorrected_energy_eV": [0.0, 2.53, 0.56, 0.2, -0.09, -0.13, -0.15], "lengths_angstrom": {"Si102–H209": [1.47, 1.66, 2.98, 3.8, 5.3, 5.82, 6.75], "Si102–H210": [3.19, 1.7, 1.46, 1.47, 1.47, 1.47, 1.47], "H209–H211": [2.36, 1.07, 0.73, 0.74, 0.74, 0.74, 0.74], "H210–H211": [0.74, 1.04, 1.81, 2.03, 3.33, 4.78, 5.53]}}}, "hydrogen's_vibrations_in_r²SCAN": {"moving_atoms_with_all_others_held": ["H209", "H210", "H211"], "harmonic_modes_per_cm": {"start": [266, 340, 364, 396, 454, 624, 677, 2270, 4413], "top": ["1561i", 376, 552, 704, 1127, 1217, 1614, 1924, 1978], "end": [132, 176, 262, 277, 373, 601, 661, 2256, 4382]}, "zero_point_energy_to_add_eV": {"barrier": {"H": -0.019, "D": -0.014}, "reverse_barrier": {"H": 0.023, "D": 0.016}, "reaction_energy": {"H": -0.042, "D": -0.03}}}, "rates": {"about": "Estimates as (kT/h) exp(−barrier/kT), with any zero-point term above, and with no entropy or tunnelling. They are for atoms that already lie as at that end, so the supply of a reactant isn't in them. A barrier under 0.15 eV has none, nor has a path with no top between its ends, or an end that is held or that lies over a dip. The isotope ratio is from the harmonic partition functions of the modes above. An error of 0.1 eV is a factor of 18 at 125 °C, and of 6 at 400 °C.", "forward at 125 °C": {"log10_per_second": {"HSE06": -19.6, "HISS": -22.4, "r²SCAN": -18.9, "r²SCAN+rVV10": -18.7, "RPBE": -17.6}, "spread_in_decades": 4.8, "rate_over_that_with_D_for_every_moving_H": 2.3}, "forward at 400 °C": {"log10_per_second": {"HSE06": -6.1, "HISS": -7.7, "r²SCAN": -5.7, "r²SCAN+rVV10": -5.6, "RPBE": -4.9}, "spread_in_decades": 2.8, "rate_over_that_with_D_for_every_moving_H": 2.1}, "reverse at 125 °C": {"log10_per_second": {"HSE06": -22.1, "HISS": -24.5, "r²SCAN": -21.3, "r²SCAN+rVV10": -21.0, "RPBE": -21.7}, "spread_in_decades": 3.5, "rate_over_that_with_D_for_every_moving_H": 2.0}, "reverse at 400 °C": {"log10_per_second": {"HSE06": -7.5, "HISS": -9.0, "r²SCAN": -7.1, "r²SCAN+rVV10": -6.9, "RPBE": -7.3}, "spread_in_decades": 2.1, "rate_over_that_with_D_for_every_moving_H": 2.0}}, "electrons_in_HSE06": {"gap of Si₀.₇₅Ge₀.₂₅, eV": 0.91, "start": {"iao_charges": {"H209": -0.07, "H210": 0.01, "H211": 0.0, "Si102": 0.03}}, "top": {"iao_charges": {"H209": -0.14, "H210": -0.1, "H211": 0.17, "Si102": 0.22}}, "end": {"iao_charges": {"H209": 0.01, "H210": -0.06, "H211": -0.01, "Si102": 0.02}}}, "ends_in_HSE06": {"start": [{"atom": "H209", "bonds_angstrom": {"Si102": 1.471}}, {"atom": "H210", "bonds_angstrom": {"H211": 0.743}}, {"atom": "H211", "bonds_angstrom": {"H210": 0.743}}, {"atom": "Si102", "bonds_angstrom": {"H209": 1.471, "Si94": 2.329, "Si97": 2.335, "Ge91": 2.366}, "bond_angles_degrees": [101.9, 108.7, 110.4, 111.0, 111.5, 112.9]}], "end": [{"atom": "H209", "bonds_angstrom": {"H211": 0.745}}, {"atom": "H210", "bonds_angstrom": {"Si102": 1.473}}, {"atom": "H211", "bonds_angstrom": {"H209": 0.745}}, {"atom": "Si102", "bonds_angstrom": {"H210": 1.473, "Si97": 2.331, "Si94": 2.335, "Ge91": 2.365}, "bond_angles_degrees": [101.3, 109.0, 109.4, 111.2, 112.5, 113.0]}]}, "near_atoms_in_HSE06_angstrom": {"start": {"H211": [1.75, 0.94, 0.57], "H210": [2.45, 0.88, 0.31], "H209": [-0.3, 0.42, -0.46], "Si102": [0.2, 0.04, -1.79], "O152": [-2.33, 0.91, 0.43], "Si97": [1.83, -1.55, -1.26], "O197": [1.36, -2.24, 0.12], "O191": [-0.27, 2.84, 0.44], "O177": [1.66, -1.02, 2.37], "Si125": [-1.85, 2.45, 0.66], "O171": [-3.06, -1.54, -0.31], "Si94": [-1.49, -0.93, -3.07], "Si123": [-3.56, -0.16, 0.37], "Ge91": [1.23, 1.83, -2.94], "O108": [3.34, -0.94, -1.31], "O107": [2.07, -2.72, -2.35], "O166": [2.6, 1.34, 3.07], "Si131": [0.76, 4.1, 0.41], "Si124": [2.82, -0.27, 3.19], "O190": [2.12, 3.67, -0.34], "Si99": [2.84, 3.01, -1.64], "O208": [4.07, 2.05, -1.12], "O157": [4.27, -0.62, 2.55], "O193": [-2.86, 0.99, 4.15], "O114": [2.67, -0.83, 4.7], "O149": [-1.1, -2.67, 4.57], "H115": [3.1, -0.37, 5.42], "O182": [-2.61, -1.02, 5.93], "O150": [-0.51, -2.12, 7.02], "O194": [-1.12, 2.26, 7.05], "O162": [1.81, -0.87, 7.7]}, "top, those over 0.1 Å from the start": {"H211": [0.0, 0.0, 0.0], "H210": [0.75, 0.69, -0.17], "H209": [-0.55, -0.84, -0.37], "Si102": [0.25, -0.07, -1.6], "O152": [-2.24, 0.91, 0.38], "Si97": [1.94, -1.63, -1.21], "O197": [1.53, -2.41, 0.14], "O177": [1.75, -0.96, 2.24], "Ge91": [1.18, 1.82, -2.85], "O108": [3.42, -0.98, -1.27], "O166": [2.67, 1.41, 2.96], "Si124": [2.88, -0.21, 3.11], "O114": [2.65, -0.75, 4.61]}, "end, those over 0.1 Å from the start": {"H211": [-0.25, 0.58, 5.04], "H210": [-0.22, 0.43, -0.42], "H209": [0.36, 0.16, 4.94], "O177": [1.71, -0.95, 2.2], "O166": [2.64, 1.41, 2.94], "Si124": [2.85, -0.21, 3.07], "O114": [2.64, -0.77, 4.57], "H115": [3.07, -0.34, 5.32]}}, "other_routes_in_r²SCAN": ["It came to the given one's energies again."], "run_times": ["r²SCAN relaxation in our DFT code (208 atoms): 37 s on 16 vCPUs (AMD EPYC).", "r²SCAN single point with a search for lower states in our DFT code, 4 runs (208 to 210 atoms): 97 to 395 s each on 16 vCPUs (AMD EPYC, Intel Xeon).", "sketches of the reaction's routes from a model of springs: 3 s on 2 vCPUs (AMD EPYC).", "searches for saddles and their ends with a learned potential, and not DFT (210 atoms): 18 s on one shared H100.", "r²SCAN single point in our DFT code, 2 runs (210 atoms): 36 to 67 s each on 16 vCPUs (AMD EPYC 9755, Intel Xeon 6975P-C).", "r²SCAN relaxation of a reaction's end in our DFT code, 4 runs (210 atoms): 111 to 226 s each on 16 vCPUs (AMD EPYC, AMD EPYC 9755, Intel Xeon).", "search of the reaction's routes with the learned potential PET-MAD (210 atoms): 546 s on 16 vCPUs (AMD EPYC).", "r²SCAN elastic band in our DFT code, 2 runs (210 atoms): 788 to 2,254 s each on 16 vCPUs (AMD EPYC, AMD EPYC 9755).", "HSE06 relaxation in our DFT code (208 atoms): 221 s on 16 vCPUs (AMD EPYC).", "HSE06 single point with a search for lower states in our DFT code (208 atoms): 34 s on one H100.", "HSE06 relaxation of a reaction's end in our DFT code, 2 runs (210 atoms): 343 to 402 s each on 16 vCPUs (Intel Xeon).", "HSE06 elastic band in our DFT code (210 atoms): 2,181 s on 32 vCPUs (AMD EPYC).", "HSE06 single point with a search for lower states in our DFT code, 3 runs (210 atoms): 426 to 536 s each on 32 vCPUs (AMD EPYC, Intel Xeon).", "HISS single point with a search for lower states in our DFT code, 3 runs (210 atoms): 524 to 1,056 s each on 32 vCPUs (AMD EPYC, Intel Xeon).", "HISS single point with a search for lower states in our DFT code (208 atoms): 58 s on one H200.", "RPBE single point with a search for lower states in our DFT code, 4 runs (208 to 210 atoms): 51 to 120 s each on 16 vCPUs (AMD EPYC, Intel Xeon).", "r²SCAN+rVV10 single point with a search for lower states in our DFT code, 4 runs (208 to 210 atoms): 75 to 195 s each on 16 vCPUs (AMD EPYC, Intel Xeon).", "r²SCAN displacements of hydrogen in our DFT code, 3 runs (210 atoms): 330 to 457 s each on 16 vCPUs (AMD EPYC, Intel Xeon 6975P-C)."]}